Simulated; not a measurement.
{"formula": "C10H12N4O", "space_group": "P2/c", "property": "relaxed structure and formation energy", "method": {"name": "r²SCAN+rVV10", "program": "dft", "known_error": "On molecular and organic crystals with hydrogen in our tests, none with a Hubbard U, it put 14 formation energies 0.1 eV per atom below their measured enthalpies, and made volumes 5% too small, on average. Its competing phases and elements may have used any of our builds. Put on one zero, their energies agreed within 0.13 meV per atom in nine of ten, but about one magnetic run in fifty ended in another state."}, "notes": ["The hull is built from a list of measured and predicted phases of these elements, in the same method. Most of those were relaxed by a learned potential and then loosely by DFT, which in a few left the potential's cell as it was.", "The formation energy leaves out zero-point energy, which matters with so much hydrogen, and in our tests those of compounds rich in N–H bonds lay 0.06 to 0.19 eV per atom below their measured enthalpies.", "The cohesive energy is relative to free atoms, and not to free molecules.", "An organic compound can lie far above the hull and still keep, since its bonds change only over high barriers.", "The groups are judged by their atoms' distances, and leave out bonds to metals.", "A label such as C1 counts that element's sites, in the structure's order.", "The formation energy is relative to graphite, H₂ molecules, O₂ molecules and N₂ molecules.", "Our list of phases has no other structure of this formula, so none was compared."], "caution": "Some of these results are doubtful; see the notes after them.", "values": {"formation_energy_eV_per_atom": -0.091, "energy_above_hull_meV_per_atom": 220, "cohesive_energy_eV_per_atom": 4.8, "band_gap_eV": 1.82, "gap_is_direct": false, "least_direct_gap_eV": 1.87, "density_g_per_cm3": 1.4, "volume_Å3_per_atom": 8.98, "magnetic_order": "none", "covalent_groups_of_non_metals_per_formula_unit": {"C10H10N4": 1, "H2O": 1}, "dimensions_of_bonding": 0, "is_polar": false, "nearest_neighbours_Å": {"H–O": 0.99, "H–N": 1.03, "C–H": 1.08, "C–N": 1.3}, "neighbours": {"C1 and C3": "1 H at 1.08 to 1.09 Å, 1 N at 1.30 to 1.35 Å and 1 C at 1.39 to 1.42 Å (N–C–C 109 to 122°)", "C2": "1 N at 1.38 Å and 2 C at 1.40 and 1.42 Å", "C4 and C5": "1 H at 1.08 Å and 2 C at 1.39 to 1.40 Å (C–C–C 107°)", "H1": "1 O at 0.99 Å, facing 1 N at 1.83 Å (O–H···N 165°)", "H2": "1 N at 1.03 Å, facing 1 O at 1.82 Å (N–H···O 169°)", "H3, H4, H5 and H6": "1 C at 1.08 to 1.09 Å", "O": "2 H at 0.99 Å (104° apart)", "N1": "1 C at 1.30 Å and 1 N at 1.38 Å (C–N–N 113°)", "N2": "1 H at 1.03 Å and 2 C at 1.35 and 1.38 Å (C–N–C 109°)"}, "lowest_mixture_of_other_formulas": [{"formula": "NH3", "space_group": "P2_13", "share_of_atoms": 0.444, "formation_energy_eV_per_atom": -0.365, "structure_is_from": "the Materials Project"}, {"formula": "C", "share_of_atoms": 0.352}, {"formula": "NH4CH2O2N", "space_group": "Ibam", "share_of_atoms": 0.204, "formation_energy_eV_per_atom": -0.731, "structure_is_from": "the Materials Project"}], "energy_above_that_mixture_meV_per_atom": 220}, "structure": {"cell": {"a": 11.871, "b": 6.38, "c": 6.63, "beta": 105.06}, "sites": [["C", "4g", 0.1424, 0.0195, 0.0018], ["C", "4g", 0.2298, 0.1584, 0.9718], ["C", "4g", 0.3085, 0.4458, 0.8745], ["C", "4g", 0.3486, 0.1196, -0.0001], ["C", "4g", 0.3981, 0.3009, 0.9392], ["H", "4g", 0.0123, 0.3107, 0.1403], ["H", "4g", 0.1275, 0.4295, 0.8494], ["H", "4g", 0.1669, 0.1449, 0.5312], ["H", "4g", 0.3099, 0.3975, 0.3135], ["H", "4g", 0.3922, -0.0245, 0.0602], ["H", "4g", 0.488, 0.3262, 0.9405], ["O", "2e", 0, 0.4064, 0.25], ["N", "4g", 0.0368, 0.0809, 0.9913], ["N", "4g", 0.208, 0.3592, 0.8956]], "relaxed_in": "r²SCAN+rVV10", "before_relaxation": {"source": "a measured one from the Crystallography Open Database", "space_group": "P2/c", "cell": {"a": 12.006, "b": 6.581, "c": 6.914, "beta": 105.25}, "sites": [["C", "4g", 0.1413, 0.0191, 0.0076], ["C", "4g", 0.2289, 0.1547, 0.9779], ["C", "4g", 0.3062, 0.4295, 0.8803], ["C", "4g", 0.3454, 0.1206, 0.0091], ["C", "4g", 0.3938, 0.295, 0.9491], ["H", "4g", 0.013, 0.342, 0.157], ["H", "4g", 0.1403, 0.4038, 0.8628], ["H", "4g", 0.1602, 0.1158, 0.5408], ["H", "4g", 0.3138, 0.4418, 0.3298], ["H", "4g", 0.3848, 0.0027, 0.0607], ["H", "4g", 0.4713, 0.3154, 0.9552], ["O", "2e", 0, 0.409, 0.25], ["N", "4g", 0.0354, 0.0808, 0.989], ["N", "4g", 0.2069, 0.3464, 0.8971]]}}, "measured": ["Measured at an unlisted temperature: a = 12.006 Å, b = 6.581 Å, c = 6.914 Å and β = 105.25° (Yan et al., Acta Crystallographica E, 2009; COD 2222538). The relaxed volume is 8.0% smaller. In the measured cell, the relaxed fractional coordinates put every atom but H within 0.12 Å of its measured place, and every H within 0.32 Å. A measured place of H is often rough, above all where it was found with X-rays, which hardly see H and put it too near the atom that it is bonded to."], "notes_on_the_results": {"notes": ["DFT reaches this structure both by itself and after a learned potential has taken the relaxation's first steps. No distortion of lower symmetry was looked for, except any that an order of spins or orbitals brings, so the crystal may be unstable against one.", "Its volume ends 8% smaller than in the measured structure from which it began. The calculation leaves out thermal and zero-point expansion.", "The strongest bonds, judged by their lengths, form separate C₁₀H₁₀N₄ and H₂O groups, and the shortest contact between those is H–O at 1.82 Å. Between atoms other than H it is O–N at 2.80 Å.", "No moments survive from a start with parallel spins.", "The band gap is indirect, from the zone-boundary point k = (0.5, 0, 0) to Γ. At their nearest, the two edges' k-points lie 0.27 Å⁻¹ apart. The least direct gap lies at the zone-boundary point k = (0.5, 0, 0). Here k is in the reciprocal axes of the conventional cell.", "In our tests on crystals of molecules, so narrow a gap in r²SCAN+rVV10 was typically 25 to 40% narrower than HSE06's, which may itself be too narrow."]}, "run_times": {"relaxation_and_ground_state": ["The learned potential PET-MAD, first guess at the structure, which DFT may not use (54 atoms): 24 s on 4 vCPUs (AMD EPYC).", "r²SCAN+rVV10 single point, 2 runs (54 atoms, 24 k-points, spin-polarised): 9 to 11 s each on 16 vCPUs (AMD EPYC).", "r²SCAN+rVV10 relaxation, 4 runs (54 atoms): from 14 s (12 k-points, 7 steps) to 38 s (24 k-points, 15 steps) on 16 vCPUs (AMD EPYC), summing to 86 s.", "r²SCAN+rVV10 single point with band energies, 2 runs (54 atoms, 24 k-points): 9 s (bands at 22 k-points) and 16 s (bands at 76 k-points) on 16 vCPUs (AMD EPYC).", "Together these used 37 vCPU-minutes."]}}